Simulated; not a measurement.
{"formula": "KTlNpCl6", "space_group": "P-31c", "property": "band gap", "method": {"name": "HSE06, without phonons or spin–orbit coupling", "program": "dft", "known_error": "We have no test on such magnets, and in our tests on four magnetic dioxides of actinides HSE06 missed the measured gap by 0.3 eV on average."}, "notes": ["The least direct gap is taken within one spin.", "Spin–orbit coupling, which is left out, splits a partly filled f shell, and may change this gap markedly.", "The remaining notes are on the crystal's structure and ground state.", "A partly filled 5f shell has several states in r²SCAN, and a calculation can end in one that is up to 0.1 eV per atom above the lowest, with another gap and another ranking of the magnetic orders.", "The ground state's moments on neptunium are the spins alone, without the orbital moments that spin–orbit coupling brings. The real moments on neptunium, and their order, may be quite different, or they may vanish.", "r²SCAN puts the filled 5f levels of neptunium too high and the empty ones too low, so the real gap may be much wider than r²SCAN's, as it was by 1.5 to 2 eV in our tests of three dioxides.", "r²SCAN+rVV10 can choose the wrong magnetic order, or give one to a crystal that really has none."], "caution": "The crystal's structure or ground state is in some doubt; see the notes after the results.", "structure": {"cell": {"a": 7.641, "c": 11.862}, "sites": [["K", "2c", "1/3", "2/3", 0.25], ["Tl", "2b", 0, 0, 0], ["Np", "2d", "2/3", "1/3", 0.25], ["Cl", "12i", 0.049, 0.3871, 0.6255]], "relaxed_in": "r²SCAN+rVV10", "starting_structure": "a calculated one from the Alexandria database"}, "values": {"band_gap_eV": 3.14, "gap_type": "between opposite spins", "valence_top_at": "Γ", "conduction_bottom_at": "H", "least_direct_gap_eV": 3.24, "least_direct_gap_at": "Γ", "band_gap_with_spin_orbit_eV": null}, "ground_state": {"method": "r²SCAN+rVV10", "program": "dft", "energy_above_hull_meV_per_atom": 38, "band_gap_eV": 1.74, "band_gap_with_spin_orbit_eV": 1.54, "magnetic_order": "ferromagnetic", "kind_of_order_is_decided_in_this_method": false}, "notes_on_the_results": {"notes": ["The valence top is in the minority spin, and the conduction bottom in the other.", "HSE06 with spin–orbit coupling isn't set up here for magnets. The change that the coupling makes in r²SCAN+rVV10 would leave a gap of 2.94 eV, but what it does to this partly filled shell there needn't hold in HSE06.", "The remaining notes are on the crystal's structure and ground state.", "The magnetic order is undecided, since the lowest states are too close to rank with confidence. The spins lie 7.4 Å or more apart and hardly couple, so they would be paramagnetic at all but the lowest temperatures.", "The gap depends on the order: in r²SCAN+rVV10 and on the same k-points, another state, with opposed spins and no net moment, has a gap that is 0.07 eV wider."]}, "run_times": {"this_property": ["HSE06 single point with band energies (18 atoms, 18 k-points, bands at 5 k-points, spin-polarised): 4.6 min on 16 vCPUs (Intel Xeon).", "HSE06 single point with band energies (18 atoms, 18 k-points, bands at 5 k-points, spin-polarised): 4.9 min on 32 vCPUs (Intel Xeon).", "PBEsol+U single point, 7 runs (18 atoms, 2×2×2 k-mesh, spin-polarised): 21 s to 5.7 min each on 4 vCPUs (Intel Xeon), summing to 22 min.", "PBEsol+U search for the lowest filling of the orbitals (18 atoms, 2×2×2 k-mesh, spin-polarised, light settings): 12 min on 4 vCPUs (Intel Xeon).", "Together these used 6.1 vCPU-hours."]}}